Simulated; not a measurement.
{"formula": "K2PbZr3O8", "space_group": "R3m", "property": "Bader charges", "method": {"name": "r²SCAN, with Bader's analysis of the density", "program": "our DFT code", "known_error": "In our tests on over 100 crystals, our DFT code's and VASP's mean charges of an element differed by 0.01 e in the median, and by about 0.3 e at most, in perchlorates, where our DFT code's match a calculation with all the electrons."}, "notes": ["Sites are numbered by element in the order of the structure's list, and are given only where an element's atoms differ by 0.05 e or more.", "A Bader charge is not an oxidation state: in a salt it's usually smaller, and in an alloy it also counts how the atoms share the space.", "Our own script averages the atoms' charges, and gives any maximum of the density on a bond between two like atoms of a non-metal or metalloid to those atoms.", "The values leave out spin–orbit coupling.", "The remaining notes are on the crystal's structure and ground state.", "The gap in r²SCAN is typically 20 to 30% too narrow, by our tests.", "With spin–orbit coupling a gap in r²SCAN is usually too narrow, so it needn't be nearer the real one than the gap without."], "values": {"mean_charges_e": {"K": 0.85, "Pb": 1.27, "Zr": 2.62, "O": -1.35}, "charges_of_unlike_sites_e": {"O1": -1.39, "O2": -1.38, "O3": -1.34, "O4": -1.35}, "mean_basin_volumes_Å3": {"K": 21.0, "Pb": 31.2, "Zr": 10.5, "O": 16.5}}, "structure": {"cell": {"a": 6.504, "c": 19.363}, "sites": [["K", "3a", 0, 0, 0], ["K", "3a", 0, 0, 0.3682], ["Pb", "3a", 0, 0, 0.6096], ["Zr", "9b", 0.1693, 0.8307, 0.8309], ["O", "3a", 0, 0, 0.2239], ["O", "3a", 0, 0, 0.7814], ["O", "9b", 0.147, 0.853, 0.1111], ["O", "9b", 0.1775, 0.8225, 0.5573]], "relaxed_in": "r²SCAN", "starting_structure": "a calculated one from the Alexandria database"}, "ground_state": {"method": "r²SCAN", "program": "our DFT code", "energy_above_hull_meV_per_atom": 69, "magnetic_order": "none"}, "run_times": {"this_property": ["Our DFT code, r²SCAN single point with Bader charges (14 atoms, 196 k-points): 31 s on 4 vCPUs (Intel Xeon)."]}}